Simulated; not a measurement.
{"formula": "FeInUS3", "space_group": "Cmcm", "property": "band gap", "method": {"name": "HSE06, without phonons or spin–orbit coupling", "program": "dft", "known_error": "In our tests HSE06 and r²SCAN disagreed on which magnets are half-metals, as on Co₂MnSi and Co₂FeSi, and we have no test of one spin's gap against measurement."}, "notes": ["HSE06 exaggerates a metal's splitting of the spins, and can make a half-metal of one that really has no such gap, or no moments.", "The calculation keeps the crystal's symmetry, so it could miss a gap that needs orbitals or charges to order, or atoms to pair.", "The remaining notes are on the crystal's structure and ground state.", "A partly filled 5f shell has several states in r²SCAN, and a calculation can end in one that is up to 0.1 eV per atom above the lowest, with another gap and another ranking of the magnetic orders. In our tests, r²SCAN's volumes for metals with moments on uranium ran from 4% too small to 7% too large.", "DFT can miss strong correlation in the 5f bands of uranium, so the real states at the Fermi level may be quite different.", "Without a U, r²SCAN can turn an insulating sulfide or selenide with moments into a metal, as r²SCAN did GaV₄S₈ in our tests, though most such metals had no gap in HSE06 either.", "r²SCAN can give a metal moments that are too large, or that the real one lacks, and can choose the wrong order.", "r²SCAN puts the magnetic metals Cr, Fe and Co too low in energy beside many of their compounds, so this crystal's energy above the hull may be too high."], "caution": "The crystal's structure or ground state is in some doubt; see the notes after the results.", "values": {"band_gap_eV": 0.0, "gap_of_one_spin_eV": 2.81}, "structure": {"cell": {"a": 3.852, "b": 14.446, "c": 10.347}, "sites": [["Fe", "4c", 0, 0.468, 0.25], ["In", "4c", 0, 0.7552, 0.25], ["U", "4a", 0, 0, 0], ["S", "4c", 0, 0.0619, 0.25], ["S", "8f", 0, 0.3751, 0.0692]], "relaxed_in": "r²SCAN", "starting_structure": "a calculated one from the Alexandria database"}, "ground_state": {"method": "r²SCAN", "program": "dft", "energy_above_hull_meV_per_atom": 93, "band_gap_eV": 0.0, "band_gap_with_spin_orbit_eV": 0.0, "magnetic_order": "ferrimagnetic", "kind_of_order_is_decided_in_this_method": false}, "notes_on_the_results": {"notes": ["It is a half-metal in HSE06: the majority spin has a gap of 2.81 eV, with the Fermi level about 1.5 eV above the gap's lower edge.", "In r²SCAN it is a half-metal too.", "The remaining notes are on the crystal's structure and ground state.", "The ground state's moments on uranium are the spins alone, without the orbital moments that spin–orbit coupling brings. The real moments on uranium, and their order, may be quite different, and in many such metals they vanish.", "The magnetic order is undecided, since the lowest states are too close to rank with confidence.", "Its orders lie further apart than couplings of spins could put them, mostly by their fillings of the 5f orbitals, so the order is in doubt."]}, "run_times": {"this_property": ["HSE06 single point with band energies (12 atoms, 81 k-points, bands at 13 k-points, spin-polarised): 16 min on 16 vCPUs (AMD EPYC).", "HSE06 single point with band energies (12 atoms, 81 k-points, bands at 13 k-points, spin-polarised): 14 min on 32 vCPUs (Intel Xeon).", "PBEsol+U single point, 3 runs (12 atoms, 10 k-points, spin-polarised): 13 to 37 s each on 4 vCPUs (Intel Xeon), summing to 72 s.", "PBEsol+U search for the lowest filling of the orbitals (12 atoms, 10 k-points, spin-polarised, light settings): 92 s on 4 vCPUs (Intel Xeon).", "HSE06 single point with band energies, with its SCF unconverged, 4 runs (12 atoms, 81 k-points, bands at 13 k-points, spin-polarised): 2.7 to 4.1 min each on 32 vCPUs (Intel Xeon), summing to 15 min.", "Together these used 20 vCPU-hours."]}}